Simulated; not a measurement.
{"formula": "LaScTiIr2", "space_group": "I-4m2", "property": "orbital make-up of the electronic states", "method": {"name": "r²SCAN, with Löwdin's projections of the states", "program": "our DFT code", "known_error": "In our tests on 61 crystals, our DFT code and VASP agreed within 0.05 eV on a centre and 1 point on a share nine times in ten, but another choice of orbitals often changes a share by 10 to 60% of itself, and typically moves a centre by 0.1 eV, or by 0.3 for an early metal's d and 0.7 for a metal's p."}, "notes": ["Our DFT code projects the states on free atoms' orbitals, made orthogonal by Löwdin's method, and our own script averages over energy, so counts and shares are approximate.", "A shell's centre is the mean energy of the middle 80% of its filled states, over all its element's atoms, and its marks are the means around their 10% and 90% points. Its count includes its share of the bonds, so a formally empty shell has one too.", "Energies are from the Fermi level, and states are counted down to −12 eV, or −17 for La 5d, Sc 3d and Ti 3d. A shell may have gaps between its marks, so its centre is a mean and needn't be a level. Weight in a distant band can pull a mark far out, and the centre too.", "Densities of states are of both spins, and are converged to about 5%, except beside narrow peaks and in dips. Those at the Fermi level are averaged over about 0.1 eV, so beside a steep edge they take in its tail.", "The rest of the states lies in shells that aren't named, such as most elements' outer s, or in no orbital, as between the atoms. Most metals' empty p shells aren't projected on, so their neighbours' counts and shares take in part of that weight.", "The d shells of La and Sc are wide enough to take in part of the neighbours' states, so their weight in the filled states and at the Fermi level can be too high.", "The f shell of La is empty in the free atom, so its count is mixed in from other states, and its weight in the filled states and at the Fermi level depends much on the projection.", "These states are calculated without spin–orbit coupling, which would split Ir 5d."], "values": {"filled_shells": {"La 5d": {"electrons_per_atom": 2.1, "centre_eV": -2.6, "lower_mark_eV": -4.7, "upper_mark_eV": -0.3}, "La 4f": {"electrons_per_atom": 0.2, "centre_eV": -2.24, "lower_mark_eV": -3.7, "upper_mark_eV": -0.3}, "Sc 3d": {"electrons_per_atom": 1.9, "centre_eV": -2.45, "lower_mark_eV": -4.0, "upper_mark_eV": -0.4}, "Ti 3d": {"electrons_per_atom": 2.7, "centre_eV": -2.14, "lower_mark_eV": -3.8, "upper_mark_eV": -0.3}, "Ir 5d": {"electrons_per_atom": 8.1, "centre_eV": -3.06, "lower_mark_eV": -4.0, "upper_mark_eV": -1.9}}, "states_at_the_fermi_level_per_eV_per_atom": 0.78, "mean_states_per_eV_per_atom_in_ranges_from_the_fermi_level": {"−1.5 to 0 eV": 0.53, "−0.3 to 0 eV": 0.58, "0 to 0.3 eV": 1.25, "0 to 1.5 eV": 1.06}, "shares_at_the_fermi_level_percent": {"Ti 3d": 33, "La 5d": 30, "Sc 3d": 15, "Ir 5d": 10, "La 4f": 2, "the rest": 11}, "states_at_the_fermi_level_per_eV_per_atom_of_its_element": {"La 5d": 1.16, "La 4f": 0.086, "Sc 3d": 0.57, "Ti 3d": 1.27, "Ir 5d": 0.19}}, "structure": {"cell": {"a": 4.293, "c": 11.383}, "sites": [["La", "2a", 0, 0, 0], ["Sc", "2c", 0, 0.5, 0.25], ["Ti", "2d", 0, 0.5, 0.75], ["Ir", "4e", 0, 0, 0.3823]], "relaxed_in": "r²SCAN", "starting_structure": "a calculated one from the Alexandria database"}, "ground_state": {"method": "r²SCAN", "program": "our DFT code", "energy_above_hull_meV_per_atom": 52, "magnetic_order": "none"}, "notes_on_the_results": {"notes": ["Within 1.5 eV of the Fermi level the density of states, per eV and atom and averaged over about 0.1 eV, is highest (1.73) at the upper end of that range. Within 1.5 eV of the Fermi level it is lowest (0.43) at the lower end of that range."]}, "run_times": {"this_property": ["Our DFT code, r²SCAN single point with density of states (5 atoms, 9×9×9 k-mesh, 16×16×16 k-mesh for the density of states): 54 s on 4 vCPUs (AMD EPYC)."]}}